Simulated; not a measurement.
{"formula": "La2Ni5Cu12", "space_group": "R-3m", "property": "plasma frequency and Fermi velocity", "method": {"name": "r²SCAN", "program": "The DFT code and BoltzTraP2 26.3.1", "known_error": "In our tests on 28 metals, its plasma frequencies missed the measured ones by 13% in the median and were mostly too high, most of all in the magnets Fe and FeSn, at 1.7 and 2.6 times the measured."}, "notes": ["BoltzTraP2 interpolated the bands from 672 irreducible k-points. The sums over the Fermi surface are at 300 K, without spin–orbit coupling. The plasma frequency is Drude's, unscreened. All electrons are taken to have one mean free path λ, which isn't calculated. Correlations that make electrons heavier are left out.", "These are the figures of the magnetic order that is given, and can change much with that order."], "caution": "The crystal's structure or ground state is in some doubt; see the notes after the results.", "values": {"plasma_frequency_eV": 3.02, "rms_fermi_velocity_1e5_m_per_s": 3.29, "resistivity_times_mean_free_path_1e-16_ohm_m2": 19.7, "lowest_plasma_frequency_eV": 2.9, "highest_plasma_frequency_eV": 3.25, "resistivity_times_mean_free_path_along_best_axis_1e-16_ohm_m2": 17.2, "resistivity_times_mean_free_path_along_worst_axis_1e-16_ohm_m2": 21.2, "spin_polarisation_of_current_percent": 23}, "structure": {"cell": {"a": 8.505, "c": 12.346}, "sites": [["La", "6c", 0, 0, 0.3313], ["Ni", "6c", 0, 0, 0.0971], ["Ni", "9d", 0.5, 0, 0.5], ["Cu", "18f", 0.2858, 0, 0], ["Cu", "18h", 0.1642, 0.8358, 0.1767]], "relaxed_in": "r²SCAN", "starting_structure": "a calculated one from the Alexandria database"}, "ground_state": {"method": "r²SCAN", "program": "dft", "energy_above_hull_meV_per_atom": 27, "magnetic_order": "ferromagnetic"}, "notes_on_the_results": {"notes": ["The plasma frequency is 2.90 eV in the ab plane and 3.25 along c, with a root mean square of 3.02.", "The resistivity times λ is 21.2 × 10⁻¹⁶ Ω m² in the ab plane and 17.2 along c, with a harmonic mean of 19.7.", "The mean plasma frequency is 2.36 eV for the majority spin and 1.88 eV for the minority spin, which add in squares. In these sums the two spins have 0.20 and 0.24 states per eV and atom, with root-mean-square velocities of 3.84 and 2.75 × 10⁵ m/s. With one relaxation time, the current's spin polarisation is 23%, in favour of the majority spin.", "The remaining notes are on the crystal's structure and ground state.", "DFT often gives a metal weak moments that the real one lacks, so this one's may not be real."]}, "run_times": {"this_property": ["r²SCAN single point with band energies, 13 runs (19 atoms, 400 k-points, spin-polarised): from 59 s (bands at 50 k-points) to 3.1 min (bands at 160 k-points) on 16 vCPUs (Intel Xeon), summing to 23 min.", "BoltzTraP2, band interpolation and Boltzmann transport, 4 runs (19 atoms, 14 bands): from 4 s (50 irreducible k-points) to 6 s (672 irreducible k-points) on 4 vCPUs (Intel Xeon), summing to 19 s.", "Together these used 6.1 vCPU-hours."]}}